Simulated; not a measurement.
{"formula": "Hf2N2S", "space_group": "Immm", "property": "point defect", "of": {"defect": "C on N's site"}, "method": {"name": "r²SCAN supercell at one k-point, searched from several starting structures in PBEsol, relaxed in VASP, given its energies by single points in our DFT code, corrected for its size, and set against HSE06's band edges", "program": "VASP 6.6.1 for the supercells' structures, with our DFT code for their energies, our DFT code for the band edges and the permittivity, and pydefect 0.10.1 for the correction", "known_error": "Twenty-four acceptors' levels were 0.26 eV from measured ones on average, and mostly too deep; formation energies were 0.5 eV off for Schottky and Frenkel pairs, nearly all in halides, and a like calculation of neutral oxygen vacancies was 0.8 eV off. All those tests but the oxygen vacancies' had VASP's energies for the supercells, and not our DFT code's. The cells weren't relaxed again in our DFT code, which would usually change the energies only slightly."}, "notes": ["Charges from +3 to −1 were calculated, in a supercell of 60 atoms whose images lie 10.7 Å apart. There, at one mean-value k-point, away from Γ, VASP relaxed 17 defect structures with PBEsol, and then, with r²SCAN, the best at each charge that the defect held. A relaxation stops, often at its first step in the second functional, once it is predicted to gain under 4 meV more in the first or 8 meV in the second, and that gain is counted. One that runs out of steps may have up to 50 meV left. The size correction (after Kumagai and Oba) uses a static permittivity of 11 to 45 by axis.", "The remaining notes are on the crystal's structure and ground state.", "A real form can lie above another if it is made at high pressure or temperature. DFT can also misrank two forms, as r²SCAN puts rutile above anatase, and hcp Co above bcc.", "The gap in r²SCAN is typically 20 to 30% too narrow, by our tests."], "caution": "Some of these results are doubtful; see the notes after them.", "values": {"host_band_gap_eV": 3.2, "stable_charges": [3, -1], "transition_levels": [{"charges": "+3/-1", "above_valence_band_eV": 0.7, "below_conduction_band_eV": 2.5}], "formation_energy_with_fermi_level_at_valence_band_top_eV": {"+3": null, "+2": null, "+1": null, "-1": 3.09}, "formation_energy_with_fermi_level_in_mid_gap_eV": 1.49, "growth_for_these_energies": {"favours_the_defect": "most", "chemical_potentials_from_elements_at_0_K_eV": {"C": 0.0, "N": -1.85}, "in_equilibrium_with": ["elemental C", "solid HfS₂ from the Materials Project", "solid Hf₃C₂N from Alexandria"]}}, "structure": {"cell": {"a": 3.504, "b": 4.13, "c": 11.454}, "sites": [["Hf", "4i", 0, 0, 0.174], ["N", "4j", 0.5, 0, 0.2786], ["S", "2b", 0, 0.5, 0.5]], "relaxed_in": "r²SCAN", "starting_structure": "a calculated one from the Materials Project"}, "ground_state": {"method": "r²SCAN", "program": "our DFT code", "energy_above_hull_meV_per_atom": 44, "magnetic_order": "none"}, "notes_on_the_results": {"notes": ["Aligned by the mean electrostatic potential, HSE06's valence-band top lies 0.43 eV below r²SCAN's, and its conduction-band bottom 0.27 eV above r²SCAN's, whose gap is 2.51 eV with the supercell's settings. These values leave out spin–orbit coupling, which hardly changes the ground state's gap. Unless it is said below, a deep level stays put while those edges move, so its depth changes by that edge's shift.", "The formation energies and levels are from single points in our DFT code with r²SCAN, at the same k-point, on the structures that VASP relaxed: the perfect cell's and the defect's at charges of +3, +2, +1, 0 and −1. The elements' energies are our DFT code's too, as the chemical potentials are. The structures, the spins and the orbitals that decide which states count are VASP's. So are r²SCAN's own gap and band edges above.", "The level (+3/−1) takes more than one electron at once, but a charge between may be stable, so a negative U isn't shown.", "At a charge of −1, it has 4 Hf at 2.12 Å, where N had 4 Hf at 2.13 Å. At a charge of +3, it has 1 N at 1.33 Å and 2 Hf at 2.20 Å, where N had 4 Hf at 2.13 Å (of which 2 Hf are now 2.43 to 2.77 Å away), and lies 0.6 Å off the site, and one N atom has moved 0.9 Å towards the defect's site.", "These numbers aren't settled, and are only for information. With the Fermi level at the valence-band top, the formation energy came out at 2.97 eV at a charge of 0.", "N₂ is taken as no richer than at 1000 K and 1 bar, and all else is at 0 K. With the Fermi level less than 0.12 eV below the conduction-band bottom its energy is below zero, so it would form until it had pushed the Fermi level back.", "Only the nearest neighbours are listed, so longer bonds may be left out. HSE06 often makes so wide a gap too narrow, by a few tenths of an eV or, in the widest, by over 2 eV, so levels may lie further from one edge or both than is given, and one just inside the true gap may be missed. The edges' error also passes into the formation energies of charged states, and of those with a shallow or localised carrier.", "With two or more holes, this defect may have a lower structure than the search found, since the atoms around it can then bond or move in more ways than were tried. So the values that this is likeliest to change aren't given, and the others are for the structures that were found.", "The remaining notes are on the crystal's structure and ground state.", "The crystal lies 44 meV per atom above another structure of this formula, one built by analogy with a form of Zr₂N₂S, in space group P6_3/mmc."]}, "run_times": {"this_property": ["Our DFT code, r²SCAN single point (5 atoms, 144 k-points): 6 s on 4 vCPUs (AMD EPYC).", "Our DFT code, HSE06 single point with band energies (5 atoms, 144 k-points, bands at 3 k-points): 44 s on 16 vCPUs (AMD EPYC).", "Our DFT code, r²SCAN single point with band energies (5 atoms, 243 k-points, bands at 4 k-points): 6 s on 4 vCPUs (AMD EPYC).", "Our DFT code, r²SCAN DFPT Γ-point phonons, permittivity and Born charges with their ground state (5 atoms, 200 k-points, further k-points of its own for the field's response): 25 s on 16 vCPUs (AMD EPYC).", "pydefect, finite-size charge corrections, 22 runs: 2 to 6 s each on 4 vCPUs (AMD EPYC), summing to 53 s.", "Our DFT code, r²SCAN single point, 6 runs (60 atoms, 1 k-point): from 22 s (charged cell) to 83 s (spin-polarised, charged cell) on 4 vCPUs (Intel Xeon), summing to 4.9 min.", "Its runs, timed or not, include those on the perfect crystal, and any on an element, but not those behind its hull of competing phases."]}}